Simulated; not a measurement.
{"formula": "MnPt12Ga3", "space_group": "P4/mmm", "property": "Bader charges", "method": {"name": "r²SCAN, with Bader's analysis of the density", "program": "our DFT code", "known_error": "In our tests on over 100 crystals, our DFT code's and VASP's mean charges of an element differed by 0.01 e in the median, and by about 0.3 e at most, in perchlorates, where our DFT code's match a calculation with all the electrons."}, "notes": ["A Bader charge is not an oxidation state: in a salt it's usually smaller, and in an alloy it also counts how the atoms share the space.", "Our own script averages the atoms' charges, and gives any maximum of the density on a bond between two like atoms of a non-metal or metalloid to those atoms.", "Electrons between the atoms, as in an electride, count as an atom's unless the density has a maximum there.", "The values leave out spin–orbit coupling.", "The remaining notes are on the crystal's structure and ground state.", "r²SCAN can give a metal moments that are too large, or that the real one lacks, and can choose the wrong order."], "caution": "The crystal's structure or ground state is in some doubt; see the notes after the results.", "values": {"mean_charges_e": {"Mn": 1.13, "Pt": -0.34, "Ga": 1.0}, "mean_basin_volumes_Å3": {"Mn": 9.5, "Pt": 16.6, "Ga": 10.2}}, "structure": {"cell": {"a": 3.912, "c": 15.621}, "sites": [["Mn", "1a", 0, 0, 0], ["Pt", "1c", 0.5, 0.5, 0], ["Pt", "1d", 0.5, 0.5, 0.5], ["Pt", "2h", 0.5, 0.5, 0.2504], ["Pt", "4i", 0, 0.5, 0.1253], ["Pt", "4i", 0, 0.5, 0.375], ["Ga", "1b", 0, 0, 0.5], ["Ga", "2g", 0, 0, 0.2505]], "relaxed_in": "r²SCAN", "starting_structure": "a calculated one from the Alexandria database"}, "ground_state": {"method": "r²SCAN", "program": "our DFT code", "energy_above_hull_meV_per_atom": 22, "magnetic_order": "antiferromagnetic", "kind_of_order_is_decided_in_this_method": false}, "notes_on_the_results": {"notes": ["The remaining notes are on the crystal's structure and ground state.", "The magnetic order is undecided, since the lowest states are too close to rank with confidence."]}, "run_times": {"this_property": ["Our DFT code, r²SCAN single point with Bader charges (32 atoms, 576 k-points, spin-polarised): 8.4 min on 16 vCPUs (AMD EPYC)."]}}